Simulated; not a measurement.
{"formula": "MgCdS2", "space_group": "C2/m", "property": "relaxed structure and formation energy", "method": {"name": "r²SCAN", "program": "dft", "known_error": "On compounds other than oxides and halides in our tests, it missed measured formation enthalpies by 0.06 eV per atom and volumes by 1.6% on average. Its competing phases and elements may have used any of our builds. Put on one zero, their energies agreed within 0.13 meV per atom in nine of ten, but about one magnetic run in fifty ended in another state."}, "notes": ["A learned potential took the relaxation's first steps, and DFT finished it. No distortion of lower symmetry was looked for, except any that an order of spins or orbitals brings, so the crystal may be unstable against one.", "The hull is built from a list of measured and predicted phases of these elements, in the same method. Most of those were relaxed by a learned potential and then loosely by DFT, which in a few left the potential's cell as it was.", "A label such as S1 counts that element's sites, in the structure's order.", "The formation energy is relative to hcp Mg, hcp Cd and orthorhombic S₈.", "The gap in r²SCAN is typically 20 to 30% too narrow, by our tests."], "structure": {"cell": {"a": 13.36, "b": 4.352, "c": 7.514, "beta": 123.77}, "sites": [["Mg", "4i", 0.1261, 0, 0.4573], ["Cd", "4i", 0.3753, 0, 0.0395], ["S", "4i", 0.1158, 0, 0.779], ["S", "4i", 0.3664, 0, 0.6948]], "relaxed_in": "r²SCAN", "before_relaxation": {"source": "a calculated one from the Alexandria database", "space_group": "C2/m", "cell": {"a": 13.465, "b": 4.374, "c": 7.556, "beta": 123.53}, "sites": [["Mg", "4i", 0.1261, 0, 0.4565], ["Cd", "4i", 0.3753, 0, 0.0394], ["S", "4i", 0.114, 0, 0.777], ["S", "4i", 0.3648, 0, 0.6934]]}}, "values": {"formation_energy_eV_per_atom": -1.169, "energy_above_hull_meV_per_atom": 74, "cohesive_energy_eV_per_atom": 3.34, "band_gap_eV": 2.51, "gap_is_direct": false, "least_direct_gap_eV": 2.52, "density_g_per_cm3": 3.67, "volume_Å3_per_atom": 22.7, "magnetic_order": "none", "dimensions_of_bonding": 3, "is_polar": false, "nearest_neighbours_Å": {"Mg–S": 2.49, "Cd–S": 2.53}, "neighbours": {"Mg": "5 S at 2.49 to 2.69 Å [MgS₅ trigonal bipyramid]", "Cd": "5 S (3 at 2.53 to 2.54 and 2 at 2.87 to 2.88 Å) [CdS₅ trigonal bipyramid]", "S1": "2 Mg at 2.50 and 2.69 Å and 3 Cd (2 at 2.54 and 1 at 2.88 Å)", "S2": "3 Mg (2 at 2.49 and 1 at 2.67 Å) and 2 Cd at 2.53 and 2.87 Å"}, "shortest_distances_of_other_pairs_Å": {"Cd–Cd": 3.7, "Mg–Mg": 3.71, "Mg–Cd": 3.75}, "lowest_mixture_of_other_formulas": [{"formula": "CdS", "space_group": "P6_3mc", "share_of_atoms": 0.5, "formation_energy_eV_per_atom": -0.81, "structure_is_from": "the Materials Project"}, {"formula": "MgS", "space_group": "Fm-3m", "share_of_atoms": 0.5, "formation_energy_eV_per_atom": -1.677, "structure_is_from": "the Materials Project"}], "energy_above_that_mixture_meV_per_atom": 74}, "notes_on_the_results": {"notes": ["Through its 5 S, Mg shares edges with 3 Mg and 3 Cd, and corners with 2 Mg (Mg–S–Mg 122°) and 6 Cd. Through its 5 S, Cd shares edges with 3 Mg and 3 Cd, and corners with 6 Mg and 2 Cd (Cd–S–Cd 118°).", "Another structure of this formula, one built by analogy in space group P-4m2, lies 56 meV per atom below the crystal. That structure has a formation energy of −1.226 eV per atom and 23.9 Å³ per atom, and is listed with 4 atoms in its primitive cell. On its own mesh of k-points, that structure's gap is 2.6 eV in r²SCAN.", "No moments survive from a start with parallel spins.", "The band gap is indirect, from a point near k = (0, 0.14, 0.5) to Γ. The least direct gap lies at Γ. Here k is in the reciprocal axes of the conventional cell."]}, "run_times": {"relaxation_and_ground_state": ["The learned potential PET-MAD, first guess at the structure, which DFT may not use (8 atoms): 11 s on 4 vCPUs (Intel Xeon).", "r²SCAN single point, 2 runs (8 atoms): 9 s (48 k-points, spin-polarised) and 12 s (225 k-points) on 4 vCPUs (Intel Xeon).", "r²SCAN relaxation (8 atoms, 48 k-points, 6 steps): 13 s on 4 vCPUs (Intel Xeon).", "r²SCAN single point with band energies, 3 runs (8 atoms, 48 k-points): from 7 s (bands at 15 k-points) to 16 s (bands at 105 k-points) on 4 vCPUs (Intel Xeon), summing to 32 s.", "Together these used 5.1 vCPU-minutes."]}}